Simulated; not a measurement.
{"formula": "Sc2GeSe4", "space_group": "Fd-3m", "property": "point defect", "of": {"defect": "interstitial Se"}, "method": {"name": "r²SCAN+rVV10 supercell at one k-point, searched from several starting structures in PBEsol, corrected for its size, and set against HSE06's band edges", "program": "VASP 6.6.1, with our DFT code for the band edges and the permittivity, and pydefect 0.10.1 for the correction"}, "notes": ["Charges from 0 to −2 were calculated, in a supercell of 56 atoms whose images lie 11.3 Å apart. There, at one mean-value k-point, away from Γ, VASP relaxed nine defect structures with PBEsol, and then, with r²SCAN+rVV10, the best at each charge that the defect held. A relaxation stops, often at its first step in the second functional, once it is predicted to gain under 4 meV more in the first or 8 meV in the second, and that gain is counted. One that runs out of steps may have up to 50 meV left. The size correction (after Kumagai and Oba) uses a static permittivity of 21.", "Only its likeliest places were calculated, so a lower one may have been missed. Only the nearest neighbours are listed, so longer bonds may be left out."], "caution": "Some of these results are doubtful; see the notes after them.", "structure": {"origin_choice": 2, "cell": {"a": 11.253}, "sites": [["Sc", "16c", 0, 0, 0], ["Ge", "8b", 0.375, 0.375, 0.375], ["Se", "32e", 0.2402, 0.2402, 0.2402]], "relaxed_in": "r²SCAN+rVV10", "starting_structure": "a calculated one from the Open Quantum Materials Database"}, "values": {"host_band_gap_eV": 1.25, "stable_charges": [0, -2], "further_charges_may_be_stable": true, "transition_levels": [{"charges": "0/-2", "above_valence_band_eV": 0.52, "below_conduction_band_eV": 0.72}], "formation_energy_with_fermi_level_at_valence_band_top_eV": {"0": 1.13, "-2": 2.18}, "formation_energy_with_fermi_level_in_mid_gap_eV": 0.93, "growth_for_these_energies": {"favours_the_defect": "most", "chemical_potentials_from_elements_at_0_K_eV": {"Se": -0.42}, "in_equilibrium_with": ["the phases into which the crystal would decompose, in its place", "solid GeSe from Alexandria", "solid GeSe₂ from the Materials Project"]}, "opposite_growth": {"chemical_potentials_from_elements_at_0_K_eV": {"Se": -0.48}, "in_equilibrium_with": ["the phases into which the crystal would decompose, in its place", "elemental Ge", "solid GeSe from Alexandria"], "adds_to_formation_energy_eV": 0.06}}, "ground_state": {"method": "r²SCAN+rVV10", "program": "our DFT code", "energy_above_hull_meV_per_atom": 88, "magnetic_order": "none"}, "notes_on_the_results": {"notes": ["Aligned by the mean electrostatic potential, HSE06's valence-band top lies 0.05 eV below r²SCAN+rVV10's, and its conduction-band bottom 0.38 eV above r²SCAN+rVV10's, whose gap is 0.82 eV with the supercell's settings. Unless it is said below, a deep level stays put while those edges move, so its depth changes by that edge's shift.", "The level (0/−2) takes more than one electron at once (negative U), and there the charge −1 lies 0.47 eV higher by a hydrogen-like estimate.", "At a charge of −2, it has 2 Ge at 2.45 to 2.53 Å, 2 Sc at 2.67 Å and 1 Se at 2.82 Å, and one Se atom has moved 0.7 Å away from it. At a charge of 0, it has 2 Se at 2.40 to 2.71 Å, 1 Ge at 2.50 Å and 1 Sc at 2.76 Å, and one Ge atom has moved 1.3 Å away from it.", "These energies put the crystal 88 meV per atom above its competing phases of other formulas, so it is taken as level with them, which narrows the chemical potentials' range or fixes them. From its element at 0 K, whatever else that would form, it costs 0.42 eV less.", "No run was made at a positive charge, since the search stops where PBEsol shows no level of the defect's own for more holes, so such a state isn't ruled out.", "With the Fermi level less than 0.16 eV below the conduction-band bottom its energy is below zero, so it would form until it had pushed the Fermi level back. No growth is in equilibrium with so unstable a crystal. Its own atoms' chemical potentials are on average 0.09 eV higher than those that are used, and one element's may be many times that, which would shift the formation energies, but not the levels.", "The remaining notes are on the crystal's structure and ground state.", "Another structure of this formula, one built by analogy in space group Pnma, lies 16 meV per atom below the crystal.", "At its size, the gap in r²SCAN+rVV10 is typically 20 to 40% too narrow, by our tests, and can be under half the real one."], "on_the_method": {"known_error": "This sort of defect wasn't checked systematically, but donors' levels deeper than 0.1 eV were 0.4 eV from measured ones on average, and anion vacancies' 0.6 eV; formation energies were 0.5 eV off for Schottky and Frenkel pairs, nearly all in halides, and a like calculation of neutral oxygen vacancies was 0.8 eV off."}}, "run_times": {"this_property": ["Our DFT code, r²SCAN single point, 2 runs (14 atoms): 8 s (3×3×3 k-mesh) and 10 s (5×5×5 k-mesh) on 4 vCPUs (AMD EPYC).", "Our DFT code, r²SCAN single point with band energies, 3 runs (14 atoms, 4×4×4 k-mesh): from 12 s (bands at 15 k-points) to 16 s (bands at 33 k-points) on 4 vCPUs (AMD EPYC), summing to 42 s.", "Our DFT code, HSE06 single point with band energies (14 atoms, 4×4×4 k-mesh, bands at 2 k-points): 1.9 min on 16 vCPUs (AMD EPYC).", "Our DFT code, r²SCAN single point with band energies (14 atoms, 4×4×4 k-mesh, bands at 4 k-points): 9 s on 4 vCPUs (AMD EPYC).", "Our DFT code, r²SCAN DFPT Γ-point phonons, permittivity and Born charges with their ground state (14 atoms, 4×4×4 k-mesh, 6×6×6 k-mesh for the density and further k-points of its own for the field's response): 73 s on 16 vCPUs (AMD EPYC).", "pydefect, finite-size charge corrections, 6 runs: 2 to 3 s each on 4 vCPUs, summing to 13 s.", "Its runs, timed or not, include those on the perfect crystal, and any on an element, but not those behind its hull of competing phases."]}}